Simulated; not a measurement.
{"title": "Selective deposition: HfCp(NMe₂)₃ [(cyclopentadienyl)tris(dimethylamido)hafnium] on a layer of the inhibitor SiMe₂(nOct)(NMe₂) [(dimethylamino)dimethyl(octyl)silane] on amorphous SiO₂ with 4.1 OH per nm²", "layer": {"each_molecule_binds_by": "SiMe₂(nOct)(NMe₂) + H* → SiC₁₀H₂₃* + C₂H₇N", "molecules_in_the_full_cell": 4, "molecules_per_nm2": 2.8, "note": "The layer is taken as given here, whether or not it would form and last at a process's temperature."}, "notation": "A star marks what is bound to the surface, and an inhibitor's group is written as its formula in square brackets.", "series": [{"series": "Selective deposition: HfCp(NMe₂)₃ [(cyclopentadienyl)tris(dimethylamido)hafnium] on a layer of SiMe₂(nOct)(NMe₂) [(dimethylamino)dimethyl(octyl)silane] on each surface", "what_changes": "the surface"}, {"series": "Selective deposition: each precursor on a layer of SiMe₂(nOct)(NMe₂) [(dimethylamino)dimethyl(octyl)silane] on amorphous SiO₂ with 4.1 OH per nm²", "what_changes": "the precursor"}, {"series": "Selective deposition: HfCp(NMe₂)₃ [(cyclopentadienyl)tris(dimethylamido)hafnium] on a layer of each inhibitor on amorphous SiO₂ with 4.1 OH per nm²", "what_changes": "the inhibitor"}], "method": {"slab": "The slab was cut from a glass that the learned potential PET-MAD-S 1.6 quenched from the melt, and that r²SCAN+rVV10 relaxed to zero stress. Its lower part is held, and the cut bonds there are capped with H or OH. That potential chose which silanols to condense, and annealed the top, and r²SCAN+rVV10 then chose among several forms. Learned potentials proposed the layer's packing. For this record DFT relaxed all but the 34 held atoms of the slab's 233 (Si₃₃C₄₀H₁₀₀O₆₀), in a periodic cell of 12.05 by 12.04 Å at 91° (1.45 nm²) that is 35 Å high. Those atoms and that height are the full layer's.", "dft": "Plane-wave PAW DFT, with a cutoff of 540 eV (around which the plane waves fade out), the Γ point alone, Gaussian smearing of 0.01 eV and a dipole correction. Each gas is one molecule in a box, at the same cutoff. Structures were converged on r²SCAN+rVV10's own forces, to 0.05 eV/Å, or at worst 0.1, unless a doubt says otherwise, by our optimiser, in which a learned potential only chooses the next point. Each energy is then a single point with a search for lower electronic states, magnetic ones included. The values in HSE06-D3(BJ), optB88-vdW, rev-vdW-DF2 and ωB97M-V are such single points on r²SCAN+rVV10's structures, and not those methods' own minima or saddles.", "search": "The structures were proposed by the potential PET-MAD (PET-MAD-S 1.6, learned from r²SCAN without spin), with D3(BJ) added. For binding, the whole precursor was dropped on the layer from up to 40 starts, and the lowest were briefly annealed with the layer. A reaction's own start counts as bound too, unless the potential's way in to it has a hump that would hinder it. A lower start behind such a hump is noted, or listed as a reaction if it binds by over 1.8 eV. Each search's energies count from the lowest, in DFT, of a few forms of the layer alone, among them any lower one that it had itself made. These reactions were searched, unless a note says otherwise: the sort that is fastest on the clean face and up to two others, at the roomiest places that the layer leaves, and the likeliest of a few sorts of attack on the inhibitor. For each, the precursor was lowered into the layer from up to 40 starts, held with its bonds half made, and annealed. The lowest structures were climbed to saddles, or scanned along those bonds. Where the top was low, the precursor was also drawn back out by stages, to look for a higher point on its way in. DFT then converged the best path's top and its products, but didn't follow the path between them. A saddle has a negative curvature in DFT along the reacting bonds, and may have soft unstable motions besides. Where none was reached, the top is a structure that springs held, without the springs' energy, which can lie above or below the true saddle. Where the way in has a top too, the values are for the one whose free energy at 500 K is estimated to be higher, and each rate takes whichever is higher by its own method and temperature. A second learned potential also annealed some of the best structures, and its structure is used where DFT found that clearly lower. A lower pose or path, or another reaction altogether, may exist.", "warnings": "The optimiser's points go through the program's interface for dynamics, which can warn of a trajectory's energy whenever the search jumps to an unrelated structure. A real change of electronic state at a given structure shows against its single point, and is then listed as a doubt.", "states": "All of these are r²SCAN+rVV10's, unless a key names another method. An atom's number is its place in the cell, and a bonded neighbour is any atom within about 1.3 times the sum of the covalent radii, which at a saddle can be a mere contact. Energies count from the surface before the step, with any arriving gas far away. A slab's gap and edges are those of the whole thin slab at its k-points, surface states and underside included, so they aren't the material's own. The dipole is the whole cell's, and is positive where its positive end is on top. The room above a site is the mean distance to the inhibitors' nearest heavy atom from points 1.5, 3 and 4.5 Å above it, each counted up to 6 Å. Positions are those of the precursor and the atoms that hold it, with the vacuum along +z.", "rates": "Rates are by transition-state theory, from each named method's energies on r²SCAN+rVV10's structures, with a value for each temperature. The spread is the range of the methods' logarithms. rev-vdW-DF2 and optB88-vdW are close kin, so their agreement shows little. Gases are ideal, with their translation, rigid rotation, symmetry number and spin. Calculated vibrations are r²SCAN+rVV10's harmonic ones, of the whole molecule and of the surface's light atoms that it engages. A small imaginary one counts as real, and any under 50 cm⁻¹ is raised to that. Estimated vibrations come from a rule of ours, which turns a gas's rigid motions into soft vibrations and is fitted to calculated ones, so their prefactors are only typical ones. On 919 calculated states, most of them outside that fit, it misses the free energy's thermal part by 12% on average (about 13-fold in a rate at 280 °C), and by far more with bulky ligands, so it's shifted to match a like calculated state where there is one. For a bulky precursor that is bonded or reacting on an insulator's layer, that shift instead comes from fits of ours to how tightly its structure is held, made on about 4,000 calculated states. With each face left out in turn, they miss those states' thermal part by 5% on average (about threefold in a rate at 250 °C). They're less sure in the most crowded states, and at a top that is no saddle. Every site is taken to cover 0.2 nm², to match the calculated one, to ignore its neighbours and to trap each molecule that strikes it while it's empty. Desorption follows from that by detailed balance. “At once” marks a constant over kT/h, about 10¹³ s⁻¹, where this theory fails and no spread is given. A reaction's rate is how fast an unreacted site is converted for good, if that were its only reaction. A product can fall back until its by-product leaves, or until a further step uses it up, which is assumed to take a second. Only the time that a site spends unreacted is counted, so a rate can exceed that step's. The rate includes the wait for a molecule, so it can't exceed the collisions, and methods that all reach that limit may still differ on the barrier. Tunnelling, other conformers and a weakly bound molecule's free gliding are left out, so the spread isn't the whole error. These are single steps on an ideal face, and not rates of growth."}, "known_errors": ["This method's transition states missed our check against measurements: r²SCAN+rVV10 put 18 of 19, mostly of small molecules on silicon and metals, lower against the gas than experiments do, and was off by 0.38 eV on average (76% of their mean size, or 3.7 decades in a rate at 250 °C), and rev-vdW-DF2 by 0.30 eV (59%). A second check judged r²SCAN+rVV10's mean errors by pass marks that we fixed beforehand. Its measurements are mostly of small molecules, and its desorptions mostly of weakly bound ones, near 200 K. The 55 free-energy barriers to desorption from metals were 22% off, mostly too high, which passes, but is no better than guessing one value for all (rev-vdW-DF2 was 30% off, mostly too low, and misses). Without Au and Ag r²SCAN+rVV10's error is 32%, which would miss. The 31 on bare oxides and graphite were 18% off, which passes (rev-vdW-DF2 was 29% off, and misses). The 20 prefactors of desorption were 1.5 decades off, mostly too high, which only just passes, but is no better than guessing one value for all. The 16 free-energy barriers to a first reaction on metals were 26% off, mostly too low, which misses (rev-vdW-DF2 was 26% off, mostly too low, and misses). The 14 free-energy barriers to a layer's decomposition on metals were 51% off, mostly too high, which misses, and is no better than guessing one value for all (rev-vdW-DF2 was 50% off, and misses). The worst was four times too high, in a perfect layer that left its fragments no free site, and 3 more layers gave no value. The 10 chances that a precursor reacts at a collision were 4.2 decades off, too high in 8, which misses, and is no better than guessing one value for all (rev-vdW-DF2 was 4.0 decades off, too high in 8, and misses). About half of those references are our estimates from the dose that saturates a face, whereas the calculation is for its best site. The 12 chances that H₂ or CH₄ reacts at a collision with a metal were 1.6 decades off, too high in 12, which passes (rev-vdW-DF2 was 1.0 decades off, too high in 10, and passes). The 43 full layers' densities were 27% off, which misses. On metals the outcome was right for 42 of 43 molecules that react on heating, and 18 of 27 that leave whole, which misses. Another 5 of its slowest cases hadn't ended. No rate was checked for a precursor of Mo, Ru or Hf, on a native oxide, or for any precursor on a layer.", "The layer is one packing in a small periodic cell, on an ideal slab, and a missing molecule repeats in every cell. A real layer has a range of gaps, and boundaries and dirt, and can spread aside to make room. A co-reactant can also change it, as by hydrolysing a silane's remaining ligands. So these numbers don't say whether a real film grows. No barrier in a layer has been checked against a measurement.", "Forty cases on layers were searched again, from another seed and with twice the effort. In r²SCAN+rVV10, 76 bound states moved by 0.06 eV on average (5% of the binding), and three were lower by 0.2 to 0.9 eV. 126 reactions' tops moved by 0.15 eV (13% of their mean distance from the gas's level): 12 were lower by 0.2 to 1.3 eV, and 14 higher by 0.2 to 1.0. So the fastest rate at 250 °C moved over a hundredfold on 17 of 75 faces. Both searches share their potentials and their rules for sites, and can miss the same path.", "Outside the rates, energies are electronic ones, extrapolated to no smearing, with no zero-point, thermal or entropy terms and no spin–orbit coupling. They hold for this slab and coverage, and the slab's size wasn't varied for this case.", "These are calculated steps on ideal slabs, and no forecast of whether or where a film grows, even where the methods agree. A rule that we built on such steps called 22 of 50 published cases of selective deposition rightly (44%), where always saying “no selectivity” gets 25.", "The SiO₂ slab isn't in its lowest form. The values here count from the slab as it was prepared, unless they say otherwise."], "doubts": ["This is one patch of 1.5 nm² of one glass, whose sites differ from each other and from other patches'. It has strained small rings, and hollows about 5 Å deep."], "on_the_full_layer": {"the_layer_alone": {"room_above_the_roomiest_site_Å": 2.6, "gap_eV": {"r²SCAN+rVV10": 5.37, "HSE06-D3(BJ)": 6.27}, "band_edges_from_the_vacuum_eV": {"r²SCAN+rVV10": {"highest_filled": -6.47, "lowest_empty": -1.09}, "HSE06-D3(BJ)": {"highest_filled": -7.09, "lowest_empty": -0.82}}, "dipole_e_Å": 0.16}, "binding": {"value": {"quantity": "adsorption energy of the whole precursor, which is negative where it binds", "eV": {"r²SCAN+rVV10": -1.07, "HSE06-D3(BJ)": -1.08, "optB88-vdW": -1.44, "rev-vdW-DF2": -0.99, "ωB97M-V": -1.24}, "agreement": "The slab's 5 methods with dispersion agree on the sign, and span 0.45 eV, or 42% of r²SCAN+rVV10's value."}, "held_by": "no bond or hydrogen bond, going by distances", "shortest_distances_Å": {"its H to an inhibitor's H": 2.2}, "height_of_its_Hf_above_the_undisturbed_layer's_highest_heavy_atom_Å": -1.1, "bader_charge_of_the_bound_molecule_e": 0.03}, "reactions": [{"sort": "exchange of its NMe₂ with the face's O–H", "equation": "O–H* + HfCp(NMe₂)₃ → O–Hf(C₅H₅)(NMe₂)₂* + HNMe₂"}, {"sort": "an attack across the Si–O bond that anchors the inhibitor", "equation": "O–[C₁₀H₂₃Si]* + HfCp(NMe₂)₃ → O–Hf(C₅H₅)(NMe₂)₂* + [C₁₀H₂₃Si]NMe₂"}], "not_searched": ["The clean face's reaction O–H* + HfCp(NMe₂)₃ → O–Hf(NMe₂)₃* + CpH wasn't searched here."], "rates": {"celsius": [150, 250, 350], "gas_pressure_Pa": 10, "log10_collisions_with_a_site_per_second": [4.1, 4.1, 4.0], "the_whole_molecule": {"vibrations": "estimated", "entropy_of_adsorption_J_per_mol_K_at_250_C_and_1_bar": -215, "desorption": {"log10_prefactor_per_second_at_250_C": 19.1, "arrhenius_activation_energy_eV_at_250_C": {"r²SCAN+rVV10": 0.95, "rev-vdW-DF2": 0.88, "optB88-vdW": 1.33, "HSE06-D3(BJ)": 0.97, "ωB97M-V": 1.13}, "log10_rate_constant_per_second": {"r²SCAN+rVV10": [7.7, 9.9, 11.4], "rev-vdW-DF2": [8.6, 10.6, 12.0], "optB88-vdW": [3.3, 6.3, 8.4], "HSE06-D3(BJ)": [7.6, 9.8, 11.3], "ωB97M-V": [5.7, 8.3, 10.0], "spread": [5.3, 4.3, 3.6]}}, "log10_share_of_sites_taken_if_it_did_not_react": {"r²SCAN+rVV10": [-3.6, -5.8, -7.3], "rev-vdW-DF2": [-4.5, -6.5, -7.9], "optB88-vdW": [-0.1, -2.3, -4.3], "HSE06-D3(BJ)": [-3.5, -5.7, -7.2], "ωB97M-V": [-1.6, -4.2, -5.9], "spread": [4.4, 4.2, 3.6]}}, "reactions": [{"equation": "O–H* + HfCp(NMe₂)₃ → O–Hf(C₅H₅)(NMe₂)₂* + HNMe₂"}, {"equation": "O–[C₁₀H₂₃Si]* + HfCp(NMe₂)₃ → O–Hf(C₅H₅)(NMe₂)₂* + [C₁₀H₂₃Si]NMe₂, where the inhibitor's group is in square brackets", "vibrations": "estimated", "over_its_transition_state_from_the_bound_molecule": {"log10_prefactor_per_second_at_250_C": 8.0, "arrhenius_activation_energy_eV_at_250_C": {"r²SCAN+rVV10": 3.54, "rev-vdW-DF2": 3.87, "optB88-vdW": 3.81, "HSE06-D3(BJ)": 3.88, "ωB97M-V": 3.15}, "log10_rate_constant_per_second": {"r²SCAN+rVV10": [-34.2, -26.1, -20.6], "rev-vdW-DF2": [-38.0, -29.2, -23.2], "optB88-vdW": [-37.3, -28.6, -22.7], "HSE06-D3(BJ)": [-38.2, -29.4, -23.4], "ωB97M-V": [-29.5, -22.3, -17.4], "spread": [8.7, 7.1, 6.0]}}, "log10_reverse_rate_constant_per_second": {"r²SCAN+rVV10": [7.3, 8.2, 8.9], "rev-vdW-DF2": [7.0, 8.0, 8.7], "optB88-vdW": [6.8, 7.9, 8.6], "HSE06-D3(BJ)": [6.4, 7.5, 8.3], "ωB97M-V": [8.9, 9.5, 10.0], "spread": [2.5, 2.0, 1.7]}, "log10_chance_that_a_colliding_molecule_reacts_before_it_leaves": {"r²SCAN+rVV10": [-41.9, -36.0, -32.0], "rev-vdW-DF2": [-46.6, -39.8, -35.2], "optB88-vdW": [-40.6, -35.0, -31.1], "HSE06-D3(BJ)": [-45.8, -39.2, -34.6], "ωB97M-V": [-35.2, -30.6, -27.4], "spread": [11.4, 9.2, 7.8]}, "log10_rate_per_site_per_second_if_it_were_the_only_reaction": {"r²SCAN+rVV10": [-37.8, -32.0, -28.0], "rev-vdW-DF2": [-42.5, -35.7, -31.1], "optB88-vdW": [-37.3, -30.9, -27.1], "HSE06-D3(BJ)": [-41.7, -35.1, -30.6], "ωB97M-V": [-31.0, -26.5, -23.4], "spread": [11.5, 9.2, 7.7]}}]}}, "on_the_layer_with_one_molecule_missing": {"the_layer_alone": {"room_above_the_roomiest_site_Å": 3.8, "gap_eV": {"r²SCAN+rVV10": 5.16, "HSE06-D3(BJ)": 6.06}, "band_edges_from_the_vacuum_eV": {"r²SCAN+rVV10": {"highest_filled": -6.56, "lowest_empty": -1.4}, "HSE06-D3(BJ)": {"highest_filled": -7.19, "lowest_empty": -1.13}}, "dipole_e_Å": -0.08}, "binding": {"value": {"quantity": "adsorption energy of the whole precursor, which is negative where it binds", "eV": {"r²SCAN+rVV10": -0.84, "HSE06-D3(BJ)": -0.89, "optB88-vdW": -1.22, "rev-vdW-DF2": -0.77, "ωB97M-V": -0.99}, "agreement": "The slab's 5 methods with dispersion agree on the sign, and span 0.45 eV, or 54% of r²SCAN+rVV10's value."}, "held_by": "no bond or hydrogen bond, going by distances", "shortest_distances_Å": {"its H to an inhibitor's H": 2.17}, "height_of_its_Hf_above_the_undisturbed_layer's_highest_heavy_atom_Å": -0.9, "bader_charge_of_the_bound_molecule_e": 0.02, "notes_on_the_results": {"doubts": ["The precursor binds less strongly here than on the full layer. That layer's pose was tried here too, less the missing molecule, and did worse than there.", "The search met a form of the layer that lies 0.50 eV below the one that it was given, and its energies count from that."]}}, "reactions": [{"sort": "exchange of its NMe₂ with the face's O–H", "equation": "O–H* + HfCp(NMe₂)₃ → O–Hf(C₅H₅)(NMe₂)₂* + HNMe₂"}, {"sort": "an attack across the Si–O bond that anchors the inhibitor", "equation": "O–[C₁₀H₂₃Si]* + HfCp(NMe₂)₃ → O–Hf(C₅H₅)(NMe₂)₂* + [C₁₀H₂₃Si]NMe₂"}], "not_searched": ["The clean face's reaction O–H* + HfCp(NMe₂)₃ → O–Hf(NMe₂)₃* + CpH wasn't searched here."], "rates": {"celsius": [150, 250, 350], "gas_pressure_Pa": 10, "log10_collisions_with_a_site_per_second": [4.1, 4.1, 4.0], "the_whole_molecule": {"vibrations": "estimated", "entropy_of_adsorption_J_per_mol_K_at_250_C_and_1_bar": -215, "desorption": {"log10_prefactor_per_second_at_250_C": 19.1, "arrhenius_activation_energy_eV_at_250_C": {"r²SCAN+rVV10": 0.73, "rev-vdW-DF2": 0.66, "optB88-vdW": 1.11, "HSE06-D3(BJ)": 0.78, "ωB97M-V": 0.88}, "log10_rate_constant_per_second": {"r²SCAN+rVV10": [10.4, 12.1, "at once"], "rev-vdW-DF2": [11.2, 12.7, "at once"], "optB88-vdW": [5.9, 8.5, 10.2], "HSE06-D3(BJ)": [9.8, 11.6, 12.8], "ωB97M-V": [8.6, 10.6, 12.0], "spread": [5.3, 4.2, null]}}, "log10_share_of_sites_taken_if_it_did_not_react": {"r²SCAN+rVV10": [-6.3, -8.0, -9.2], "rev-vdW-DF2": [-7.1, -8.7, -9.7], "optB88-vdW": [-1.8, -4.4, -6.1], "HSE06-D3(BJ)": [-5.7, -7.5, -8.8], "ωB97M-V": [-4.5, -6.5, -7.9], "spread": [5.3, 4.3, 3.6]}}, "reactions": [{"equation": "O–H* + HfCp(NMe₂)₃ → O–Hf(C₅H₅)(NMe₂)₂* + HNMe₂"}, {"equation": "O–[C₁₀H₂₃Si]* + HfCp(NMe₂)₃ → O–Hf(C₅H₅)(NMe₂)₂* + [C₁₀H₂₃Si]NMe₂, where the inhibitor's group is in square brackets", "vibrations": "estimated", "over_its_transition_state_from_the_bound_molecule": {"log10_prefactor_per_second_at_250_C": 8.5, "log10_rate_constant_per_second": {"r²SCAN+rVV10": [-25.7, -19.2, -14.7], "rev-vdW-DF2": [-27.8, -20.9, -16.1], "optB88-vdW": [-27.4, -20.5, -15.8], "HSE06-D3(BJ)": [-28.7, -21.6, -16.7], "ωB97M-V": [-23.2, -17.2, -13.1], "spread": [5.5, 4.4, 3.6]}}, "log10_rate_per_site_per_second_if_it_were_the_only_reaction": {"r²SCAN+rVV10": [-32.0, -27.2, -23.9], "rev-vdW-DF2": [-34.9, -29.5, -25.8], "optB88-vdW": [-29.2, -24.9, -22.0], "HSE06-D3(BJ)": [-34.3, -29.1, -25.5], "ωB97M-V": [-27.7, -23.7, -21.0], "spread": [7.2, 5.8, 4.8]}}]}}, "run_times": ["annealing of the layer with the learned potential PET-MAD and D3(BJ), 2 runs (200 to 233 atoms): 1,495 to 1,581 s each on 16 vCPUs (AMD EPYC).", "search for the precursor's poses on the layer with the learned potential PET-MAD and D3(BJ), 2 runs (238 to 271 atoms): 1,579 to 2,332 s each on 16 vCPUs (AMD EPYC, Intel Xeon).", "search for the precursor's reaction in the layer with the learned potential PET-MAD and D3(BJ), 4 runs (238 to 271 atoms): 5,763 to 17,536 s each on 16 vCPUs (AMD EPYC).", "r²SCAN+rVV10 relaxation of a molecule in the DFT code, with the learned potential PET-MAD choosing the steps, 3 runs (38 to 43 atoms): 79 to 196 s each on 16 vCPUs (AMD EPYC, Intel Xeon).", "r²SCAN+rVV10 single point of a molecule in the DFT code, with a search for lower electronic states, 3 runs (38 to 43 atoms): 49 to 162 s each on 16 vCPUs (AMD EPYC, Intel Xeon).", "r²SCAN+rVV10 relaxation, with the learned potential PET-MAD choosing the steps, 24 runs (195 to 271 atoms): 35 to 520 s each on 16 vCPUs (AMD EPYC, Intel Xeon).", "anneals by molecular dynamics, and relaxations with a learned potential, and not DFT, 6 runs (238 to 271 atoms): 126 to 202 s each on one shared H100.", "r²SCAN+rVV10 single point, with a search for lower electronic states, 15 runs (195 to 271 atoms): 65 to 628 s each on 16 vCPUs (AMD EPYC, Intel Xeon).", "r²SCAN+rVV10 held relaxation, with the learned potential PET-MAD choosing the steps (271 atoms): 168 s on 16 vCPUs (AMD EPYC).", "r²SCAN+rVV10 search for a saddle in the DFT code, with the learned potential PET-MAD choosing the steps, 6 runs (238 to 271 atoms): 266 to 1,843 s each on 16 vCPUs (AMD EPYC, Intel Xeon).", "rev-vdW-DF2 single point, with a search for lower electronic states, 2 runs (200 to 233 atoms): 58 to 107 s each on 16 vCPUs (AMD EPYC, Intel Xeon).", "optB88-vdW single point, with a search for lower electronic states, 2 runs (200 to 233 atoms): 57 to 61 s each on 16 vCPUs (AMD EPYC).", "HSE06-D3(BJ) single point, with a search for lower electronic states, 2 runs (200 to 233 atoms): 343 to 636 s each on 16 vCPUs (AMD EPYC, Intel Xeon).", "ωB97M-V single point, with a search for lower electronic states, 2 runs (200 to 233 atoms): 1,474 to 2,266 s each on 16 vCPUs (Intel Xeon).", "rev-vdW-DF2 single point of a molecule in the DFT code, with a search for lower electronic states, 3 runs (38 to 43 atoms): 27 to 114 s each on 16 vCPUs (AMD EPYC, Intel Xeon).", "optB88-vdW single point of a molecule in the DFT code, with a search for lower electronic states, 3 runs (38 to 43 atoms): 32 to 64 s each on 16 vCPUs (AMD EPYC, Intel Xeon).", "HSE06-D3(BJ) single point of a molecule in the DFT code, with a search for lower electronic states (38 atoms): 15 s on one H200.", "ωB97M-V single point of a molecule in the DFT code, with a search for lower electronic states (38 atoms): 43 s on one H200.", "HSE06-D3(BJ) single point of a molecule in the DFT code, with a search for lower electronic states, 2 runs (43 atoms): 83 to 119 s each on 16 vCPUs (AMD EPYC, Intel Xeon).", "ωB97M-V single point of a molecule in the DFT code, with a search for lower electronic states, 2 runs (43 atoms): 120 to 167 s each on 16 vCPUs (AMD EPYC).", "rev-vdW-DF2 single points on 5 structures in the DFT code, with a search for lower electronic states (271 atoms): 1,297 s on 16 vCPUs (Intel Xeon).", "optB88-vdW single points on 5 structures in the DFT code, with a search for lower electronic states (271 atoms): 1,293 s on 16 vCPUs (Intel Xeon).", "HSE06-D3(BJ) single points on 5 structures in the DFT code, with a search for lower electronic states (271 atoms): 2,965 s on 16 vCPUs (AMD EPYC).", "a run of the DFT code that needed more memory, 2 runs (238 to 271 atoms): 1,148 to 7,012 s each on 16 vCPUs (AMD EPYC, Intel Xeon).", "ωB97M-V single points on 5 structures in the DFT code, with a search for lower electronic states (271 atoms): 9,664 s on 32 vCPUs (Intel Xeon).", "r²SCAN+rVV10 relaxation of a molecule in the DFT code, with the learned potential PET-MAD choosing the steps (10 atoms): 20 s on 8 vCPUs (AMD EPYC).", "r²SCAN+rVV10 single point of a molecule in the DFT code, with a search for lower electronic states (10 atoms): 21 s on 8 vCPUs (AMD EPYC).", "rev-vdW-DF2 single point of a molecule in the DFT code, with a search for lower electronic states (10 atoms): 14 s on 8 vCPUs (AMD EPYC).", "optB88-vdW single point of a molecule in the DFT code, with a search for lower electronic states (10 atoms): 15 s on 8 vCPUs (AMD EPYC).", "HSE06-D3(BJ) single point of a molecule in the DFT code, with a search for lower electronic states (10 atoms): 18 s on 8 vCPUs (AMD EPYC).", "ωB97M-V single point of a molecule in the DFT code, with a search for lower electronic states (10 atoms): 42 s on 8 vCPUs (AMD EPYC).", "rev-vdW-DF2 single points on 7 structures in the DFT code, with a search for lower electronic states (238 atoms): 471 s on 16 vCPUs (AMD EPYC).", "optB88-vdW single points on 7 structures in the DFT code, with a search for lower electronic states (238 atoms): 793 s on 16 vCPUs (Intel Xeon).", "HSE06-D3(BJ) single points on 7 structures in the DFT code, with a search for lower electronic states (238 atoms): 2,861 s on 16 vCPUs (Intel Xeon).", "ωB97M-V single points on 7 structures in the DFT code, with a search for lower electronic states (238 atoms): 4,861 s on 32 vCPUs (AMD EPYC).", "r²SCAN+rVV10 force constants by finite differences in the DFT code, 5 runs (38 to 238 atoms): 454 to 1,735 s each on 16 vCPUs (AMD EPYC, Intel Xeon)."]}